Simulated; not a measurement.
{"formula": "TiCuZn2", "space_group": "F-43m", "property": "optical response and colour of a metal", "method": {"name": "r²SCAN", "program": "dft", "known_error": "In our tests on 21 metals, its reflectance near 633 nm missed the measured one by 4 percentage points in the median, but by 19 to 28 in copper, TiN and AuAl₂, and in an earlier test by 38 in VN."}, "notes": ["The spectrum is that of independent particles, without local fields or spin–orbit coupling. The free electrons' damping isn't calculated, but taken as 0.1 eV. The transitions between bands are smeared by 0.1 eV, and their lifetimes, which would smooth peaks and dips, are left out.", "A reflectance is a flat surface's at normal incidence, and the colour is that of its mirror reflection in daylight. They and ε are means over polarisations. The film is free-standing and has that mean ε, and the sunlight is AM1.5G. The sphere is far smaller than the wavelength, and a value for a range is a mean over photon energy. The dip is the lowest clear local minimum from 390 to 750 nm, and its place is only rough.", "r²SCAN puts the filled d bands of Cu too high, so any transitions from them begin too low, in a true metal by some tenths of an eV.", "The lowest plasmon is taken as the first energy at which ε₁ rises through zero with an ε₂ under 2, or under 5 if that zero is sharp. The strongest peak of energy loss can lie far higher. Over 8 eV ε₁ often grazes zero, so the plasmon can be many eV wide, and another zero could have counted. Its energy hasn't been tested against measurement."], "values": {"unscreened_plasma_energy_of_free_electrons_eV": 4.67, "lowest_plasmon_eV": 14.47, "interband_onset_eV": null, "reflectance_percent": {"450 nm": 37, "550 nm": 43, "633 nm": 44, "650 nm": 45}, "permittivity_at_633_nm": {"ε1": 1.7, "ε2": 13}, "dip_in_reflectance": {"wavelength_nm": 420, "reflectance_percent": 35}, "interband_ε2": {"0.5 eV": 5.7, "0.75 eV": 14, "1 eV": 21, "1.25 eV": 23, "1.5 eV": 24, "2 eV": 13, "3 eV": 9.1, "5 eV": 13}, "colour_CIELAB": {"L*": 71, "a*": 0, "b*": 6, "C*": 6}, "sunlight_absorbed_by_an_opaque_piece_percent": 50, "daylight_through_a_10_nm_film_percent": 35, "absorption_of_a_small_sphere_in_water_um2_per_um3": {"400 to 700 nm": 17, "700 to 1350 nm": 6.1}, "mean_interband_ε2_from_800_to_2500_nm": 18}, "structure": {"cell": {"a": 6.021}, "sites": [["Ti", "4a", 0, 0, 0], ["Cu", "4c", 0.25, 0.25, 0.25], ["Zn", "4b", 0.5, 0.5, 0.5], ["Zn", "4d", 0.75, 0.75, 0.75]], "relaxed_in": "r²SCAN", "starting_structure": "a calculated one from the Open Quantum Materials Database"}, "ground_state": {"method": "r²SCAN", "program": "dft", "energy_above_hull_meV_per_atom": 52, "magnetic_order": "none"}, "notes_on_the_results": {"notes": ["The mean ε₁ first rises through zero at 0.84 eV, but with an ε₂ of 20 that is too damped to count as a plasmon. The lowest zero that is sharp, or has little loss, is the plasmon at 14.47 eV.", "Up to 8 eV, the mean ε₂ of the transitions between bands has local peaks of 24 at 1.4 eV and 22 at 4.4 eV. It is already over 1 at 0.3 eV, the lowest energy that is looked at, so no onset is given. A clear window, in which it stays under 1 just above the plasmon, is looked for only where the plasmon lies under 5 eV.", "Between 0.5 and 5 eV, a small sphere of it in water absorbs with its most prominent peak at 2.80 eV, where its cross-section for each volume is 20 μm² per μm³ and ε is 3.7 + 9.7i. By 5 eV that cross-section has risen further, to 42. The sphere's plasmon needs ε₁ near −3.5 and a small ε₂."]}, "run_times": {"this_property": ["r²SCAN single point with independent-particle optics (4 atoms, 10×10×10 k-mesh, 51 bands, k·p interpolation between the k-points): 23 s on 4 vCPUs (AMD EPYC)."]}}